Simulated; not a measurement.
{"formula": "CsAgZnCl5", "space_group": "C2/c", "property": "magnetic ground state among collinear orders", "method": {"name": "r²SCAN+rVV10", "program": "dft", "known_error": "On insulators without a U in our tests, it told rightly whether a magnet has a net moment or is an antiferromagnet in 124 of 135, missed measured ordered moments by 0.4 μB on average, and gave an order to 9 of 22 that really have none. Its competing phases and elements may have used any of our builds. Put on one zero, their energies agreed within 0.13 meV per atom in nine of ten, but about one magnetic run in fifty ended in another state."}, "notes": ["The moments are spins alone, and a site's is that within a sphere whose radius is about 0.4 of its atom's shortest bond.", "A label such as Cl2 counts that element's sites, in the structure's order."], "caution": "Some of these results are doubtful; see the notes after them.", "structure": {"cell": {"a": 9.203, "b": 11.835, "c": 8.988, "beta": 109.88}, "sites": [["Cs", "4e", 0, 0.3596, 0.25], ["Ag", "4a", 0, 0, 0], ["Zn", "4e", 0, 0.7031, 0.25], ["Cl", "4e", 0, 0.0685, 0.25], ["Cl", "8f", 0.1128, 0.1857, 0.6076], ["Cl", "8f", 0.1786, 0.3985, 0.9332]], "relaxed_in": "r²SCAN+rVV10", "starting_structure": "a calculated one from the Alexandria database"}, "values": {"magnetic_order": "antiferromagnetic", "kind_of_order_is_decided_in_this_method": true, "net_moment_μB_per_formula_unit": 0.0, "site_moments_μB": {"Ag": [0.23, -0.23], "Cl2": [0.06, -0.06]}, "list_of_orders": [{"order": "the ground state's order (spins opposed in all of the Ag–Ag pairs at 4.49 Å and none at 7.50 Å)", "energy_meV_per_magnetic_atom": -14.4}, {"order": "spins opposed in all of the Ag–Ag pairs at 4.49 Å and all at 7.50 Å", "energy_meV_per_magnetic_atom": -14.2}, {"order": "no moments", "energy_meV_per_magnetic_atom": 0}]}, "ground_state": {"method": "r²SCAN+rVV10", "program": "dft", "energy_above_hull_meV_per_atom": 59}, "notes_on_the_results": {"notes": ["By their coarse meshes of k-points, the list's energies can be several meV off.", "Spins are opposed in all of the Ag–Ag pairs at 4.49 Å. The spins form alternating (001) layers, 4.2 Å apart. The pairs that Cl bridges at over 140° are Ag–Cl–Ag at 4.49 Å (140°), all opposed.", "This is the lowest state found from 11 collinear starts. The list's distances and energies, per Ag, are from rougher runs with fewer k-points, on the structure relaxed from parallel spins. With the full k-points, and relaxed only where that promised a gain, this state lies 14.5 meV per Ag below the state without moments. Relaxing this order promised next to no gain, so its structure is the one to which the parallel start relaxed. In the list, the state at 0 is a metal.", "In r²SCAN+rVV10, a gap as narrow as this crystal's is often half the real one, or less."]}}